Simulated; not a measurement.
{"reaction": "[Ce(H₂O)₈]³⁺ + C₂H₄O₇P₂⁴⁻ ⇌ [Ce(C₂H₄O₇P₂)(H₂O)₄]⁻ + 4 H₂O", "what": "Binding of C₂H₄O₇P₂⁴⁻, to give Ce(III) with 1 × 1-hydroxyethane-1,1-diphosphonate, at a net charge of −1", "ligand": {"name": "1-hydroxyethane-1,1-diphosphonate", "as_a_neutral_molecule": "C₂H₈O₇P₂", "SMILES_without_its_movable_protons,_and_with_its_donors_numbered": "[O-:1]P([O-:2])(=[O:3])C(C)([O-:7])P([O-:4])([O-:5])=[O:6]"}, "about": "An equilibrium in water at 25 °C and infinite dilution, of the sort that decides what wet etches, cleans and polishes dissolve and keep in solution. A complex here has one central atom, and is given in its lowest form found, with whatever number of bound waters that has. Ions and ligands are crossed to fill series, so many of these species would really precipitate, polymerise or react further, or form too slowly to be seen, and none of that is considered.", "series": ["Binding of C₂H₄O₇P₂⁴⁻, to give M(III) with 1 × 1-hydroxyethane-1,1-diphosphonate, at a net charge of −1", "Binding of L, with a charge of −4, to give Ce(III) with 1 × L, at a net charge of −1", "Binding of C₂H₄O₇P₂⁴⁻, to give Ce(III) with n × 1-hydroxyethane-1,1-diphosphonate, at a net charge of +3 − 4n"], "method": {"solvent": "There are two models of the water, both inside a continuum. The fuller one gives each solute 12 explicit outer waters, beyond any that are bound to its centre. The other has no outer waters. The continuum has no hydrogen bonds, and hydrates small or highly charged ions too weakly, so without outer waters a reaction that neutralises charge is often too favourable by many powers of ten.", "structures": "The learned potential OrbMol-v2, with a cheap continuum and corrections from DFT, searched the number of bound waters, the donors, the protons' places, the shape and the conformation. The lowest forms were then relaxed in B3LYP-D4 by PySCF, in C-PCM water with SMD's radii, with def2-SVP on H to F, def2-TZVP on heavier atoms (less the main groups' f functions), and diffuse functions on N, chalcogens and halogens. They were ranked by their free energy in ωB97M-V, the main method, less 8 kJ/mol for each bound water, which is our estimate of its gain from outer waters. The lowest was given outer waters, as were any close second and any likely form with one or two more bound waters, which may last only among outer ones. The lowest of those was then taken, by that method and the potential's vibrations, or by DFT's own where those were in doubt. It's used in every method. The model with no outer waters uses the form from which that cluster was begun, which needn't be its own lowest. Except under its clusters, a species is described below as it is with no outer waters.", "outer_waters": "The learned potential searched about 250 arrangements of the outer waters on that form, and B3LYP-D4 relaxed the whole of the likeliest cluster in which the solute keeps its protons and ligands. Its vibrations are from one-sided differences of DFT's forces, less the potential's estimate of their anharmonic error. A solute X has the chemical potential of X(H₂O)₁₂, less that of (H₂O)₁₂ at a twelfth of the liquid's concentration. One minimum so stands for the liquid's many arrangements. Bound waters may come off as it relaxes, which leaves more than 12 outer ones, and those further ones are subtracted at water's own chemical potential. The solute's conformation isn't searched again among the waters, so it may keep an inner hydrogen bond that they would really open. A free ligand, or an ion with only water's ligands, usually has the mean of two or three independent searches. Any CCSD(T) value with outer waters is ωB97M-V's, plus what CCSD(T) changes in the reaction without them, in which each proton is for this counted as H₃O⁺ less H₂O. There is none if a species has another form among the waters.", "free_energies": "All methods share the terms for nuclear motion: a rigid rotor with B3LYP-D4's unscaled harmonic vibrations, from differences of its forces, with Grimme's free-rotor entropy for modes under about 100 cm⁻¹. Small imaginary wavenumbers, which waters' nearly free turns often give, count as real. The terms include the spin's multiplicity and the symmetry number, which for a complex and its clusters is that of its donors on the nearest ideal polyhedron, halved if it's chiral and its ligand isn't. A linear complex has the whole molecule's, if that is larger. Other forms, conformers and orbital degeneracy aren't counted. Solutes are at 1 mol/L, and water is the pure liquid.", "stand_ins": "So it searched again, with a closed-shell element standing in for the centre, for the forms and outer waters of [Ce(H₂O)₈]³⁺, and for the forms and outer waters of [Ce(C₂H₄O₇P₂)(H₂O)₄]⁻. DFT relaxed both results with the real element, and the second was taken if it was clearly lower or a new form.", "further_searches": "DFT also relaxed a form of [Ce(C₂H₄O₇P₂)(H₂O)₄]⁻ that was taken from a like ion or from a second search, and compared it with outer waters.", "energies": "Final energies are single points by PySCF, in the def2-TZVPD basis with density fitting, in SMD's continuum of water at 25 °C, with SMD18's radii for Br and I and at least 2 Å for each metal. Elements past Kr have def2's scalar-relativistic core potentials, and there is no other relativity, no spin–orbit coupling and no counterpoise correction. The second continuum is C-PCM, with 1.2 times the van der Waals radii (1.32 Å for H, and at least 2.4 Å for metals) and no surface tensions. The values in a vacuum are on the same structures. There most ions with two or more negative charges don't bind their last electrons, which only the basis holds in. Ce has def2-TZVP, with no diffuse functions. Open shells are unrestricted. Several fillings of the centre's open shell were tried where its levels lie close. ", "water": "With outer waters, a water molecule's chemical potential is the step from (H₂O)₁₂ to (H₂O)₁₃, by the means of about 16 searches of each. Without them, it's that of one molecule in the continuum, at 55.34 mol/L.", "properties": "Charges, spins and Wiberg's bond orders are of ωB97M-V's orbitals in SMD, in intrinsic atomic orbitals that are built on the free atoms' Hartree–Fock orbitals. The frontier levels are that calculation's too, where the lowest empty one is often a diffuse state, and the dipole is about the centre of mass.", "tests": "Of 464 species that were searched again with twice the starts, 13 came out over 14 kJ/mol lower with outer waters, which is 2.5 powers of ten in a constant, and 13 as much higher. The largest fall was 25 kJ/mol. Of 925 searches of outer waters on ions that had several, 1 ended over 25 kJ/mol above their middle one, or the lower of two. Such a stray is left out, but wouldn't be noticed in a complex with a ligand, which nearly always has only one. In 189 reactions with no outer waters, ωB97M-V/def2-QZVPPD was 2.9 kJ/mol from the main method on average (4.2% of their free energies' mean size). In 189 reactions with no outer waters, ωB97M-V by Psi4 was 0.9 kJ/mol from the main method on average (1.3% of their free energies' mean size).", "runs": "The runs below include those on rival forms, whose warnings needn't apply to the forms that are used."}, "results": [{"model": "with 12 outer waters", "equation": "[Ce(H₂O)₈]³⁺ + C₂H₄O₇P₂⁴⁻ ⇌ [Ce(C₂H₄O₇P₂)(H₂O)₄]⁻ + 4 H₂O", "known_error": "Against 553 binding constants that were measured, or follow from measured constants, ωB97M-V's values with 12 outer waters were 2.5 powers of ten off on average (50% of their mean size), with a mean error of +1.8. The other methods' average misses were: PBE0-D3(BJ) 3.3, r²SCAN-D4 2.9, CCSD(T) 2.5 (on 131). Between like-charged cases that differ only in the ion or the ligand, the 2741 changes were off by 67% of their measured mean size, and 92% of the 1754 of a power of ten or more had the right sign. Within one oxidation state, the 2708 changes were off by 67% of their measured mean size, and 92% of the 1736 of a power of ten or more had the right sign. The check of ωB97M-V, whose marks were 2 powers of ten, 50% and 85%, was missed. For the 172 with a ligand that we class, like this one, as binding by two donors, the mean error was +2.3, with a standard deviation of 1.8. For the 6 with this case's charges, the mean error was +11.4, with a standard deviation of 2.8. For the 12 with this ion, the mean error was +1.8, with a standard deviation of 2.0. For the 5 with this ligand, the mean error was +2.5, with a standard deviation of 1.8.", "scatter": "Independent searches of one solute's outer waters scatter by about 6 kJ/mol, which here is a standard deviation of about 1.4 in the value.", "log₁₀ K of binding": {"ωB97M-V": 16.6, "PBE0-D3(BJ)": 20.2, "r²SCAN-D4": 18.1}, "agreement": "The 3 methods agree in sign, and span 3.6, or 22% of ωB97M-V's value. They share the structures and the model of the water, whose errors aren't in that spread."}, {"model": "with no outer waters", "equation": "[Ce(H₂O)₈]³⁺ + C₂H₄O₇P₂⁴⁻ ⇌ [Ce(C₂H₄O₇P₂)(H₂O)₄]⁻ + 4 H₂O", "known_error": "Against 553 binding constants that were measured, or follow from measured constants, ωB97M-V's values with no outer waters were 9.3 powers of ten off on average (185% of their mean size), with a mean error of +9.3. The other methods' average misses were: PBE0-D3(BJ) 10.0, r²SCAN-D4 10.1, LC-ωPBE-D3(BJ) 10.4, CCSD(T) 9.1 (on 188). Between like-charged cases that differ only in the ion or the ligand, the 2741 changes were off by 121% of their measured mean size, and 93% of the 1754 of a power of ten or more had the right sign. Within one oxidation state, the 2708 changes were off by 120% of their measured mean size, and 93% of the 1736 of a power of ten or more had the right sign. The check of ωB97M-V, whose marks were 2 powers of ten, 50% and 85%, was missed. For the 172 with a ligand that we class, like this one, as binding by two donors, the mean error was +9.8, with a standard deviation of 4.6. For the 6 with this case's charges, the mean error was +37.6, with a standard deviation of 11.6. For the 12 with this ion, the mean error was +8.8, with a standard deviation of 4.4. For the 5 with this ligand, the mean error was +17.5, with a standard deviation of 4.3.", "log₁₀ K of binding": {"ωB97M-V": 31.6, "PBE0-D3(BJ)": 34.3, "r²SCAN-D4": 33.3, "LC-ωPBE-D3(BJ)": 34.1}, "agreement": "The 4 methods agree in sign, and span 2.7, or 9% of ωB97M-V's value. They share the structures and the model of the water, whose errors aren't in that spread.", "in_another_continuum": {"ωB97M-V in C-PCM": 50.7}}], "free_energy's_parts_kJ_per_mol": {"ωB97M-V energy in a vacuum": -4304.7, "ωB97M-V SMD solvation": 4167.3, "B3LYP-D4 nuclear motion, with spin and symmetry": -43.1, "total with no outer waters": -180.5, "ωB97M-V change to the model with outer waters": 85.9, "total with 12 outer waters": -94.6}, "species": [{"species": "[Ce(H₂O)₈]³⁺", "spin": "doublet", "spins_tried": ["doublet"], "ωB97M-V_⟨S²⟩": 0.75, "coordination_number": 8, "shape": "square antiprismatic", "bonds_to_the_centre": [{"donor": "H₂O", "B3LYP-D4_lengths_Å": [2.553, 2.557, 2.558, 2.562, 2.57, 2.571, 2.587, 2.587], "ωB97M-V_bond_orders": [0.32, 0.32, 0.32, 0.32, 0.31, 0.31, 0.3, 0.3]}], "ωB97M-V_charges_e": {"Ce": 1.59, "H₂O, on average": 0.18}, "ωB97M-V_spin_on_the_centre": 1.0, "most_positive_proton": {"on": "O", "ωB97M-V_charge_e": 0.432, "B3LYP-D4_bond_length_Å": 0.971}, "ωB97M-V_levels_eV": {"highest filled": -9.406, "lowest empty": 0.148}, "ωB97M-V_dipole_D": 0.64, "ωB97M-V_SMD_solvation_energy_kJ_per_mol": -1853.2, "B3LYP-D4_zero_point_energy_kJ_per_mol": 493.0, "symmetry_number": 8, "searched": {"relaxations by the learned potential": 528, "constitutions ranked by DFT": 22, "forms that DFT began to relax": 13}, "other_forms": [{"form": "[Ce(H₂O)₉]³⁺", "spin": "doublet", "shape": "tricapped trigonal prismatic", "donors": {"H₂O": 9}, "free_energy_above_it_with_no_outer_waters_kJ_per_mol": {"ωB97M-V": -2.5, "PBE0-D3(BJ)": 3.0, "r²SCAN-D4": -5.6, "LC-ωPBE-D3(BJ)": 4.5}}, {"form": "[Ce(H₂O)₇]³⁺", "spin": "doublet", "shape": "capped octahedral", "donors": {"H₂O": 7}, "free_energy_above_it_with_no_outer_waters_kJ_per_mol": {"ωB97M-V": 10.2, "PBE0-D3(BJ)": 6.1, "r²SCAN-D4": 14.4, "LC-ωPBE-D3(BJ)": 4.2}}], "forms_compared_with_outer_waters": {"about": "Each is from its own search, and as DFT left it. ", "forms": [{"form": "[Ce(H₂O)₈]³⁺", "spin": "doublet", "shape": "square antiprismatic", "donors": {"H₂O": 8}}, {"form": "[Ce(H₂O)₉]³⁺", "spin": "doublet", "shape": "capped square antiprismatic", "donors": {"H₂O": 9}}]}, "its_clusters_with_outer_waters": [{"hydrogen_bonds_given_to_the_outer_waters": 15, "hydrogen_bonds_taken_from_them": 6, "ωB97M-V_charge_on_them_e": 0.63, "B3LYP-D4_bonds_to_the_centre_Å": {"H₂O": [2.527, 2.54, 2.597, 2.598, 2.6, 2.601, 2.615, 2.618]}, "ωB97M-V_chemical_potential_less_that_with_no_outer_waters_kJ_per_mol": -4.1}, {"hydrogen_bonds_given_to_the_outer_waters": 15, "hydrogen_bonds_taken_from_them": 2, "ωB97M-V_charge_on_them_e": 0.85, "B3LYP-D4_bonds_to_the_centre_Å": {"H₂O": [2.527, 2.531, 2.538, 2.554, 2.568, 2.568, 2.625, 2.665]}, "ωB97M-V_chemical_potential_less_that_with_no_outer_waters_kJ_per_mol": -20.2}]}, {"species": "C₂H₄O₇P₂⁴⁻", "spin": "singlet", "the_ligands'_movable_protons_are_on": {"alcohol O": 1}, "most_positive_proton": {"on": "O", "ωB97M-V_charge_e": 0.375, "B3LYP-D4_bond_length_Å": 0.977}, "ωB97M-V_most_negative_donor's_charge_e": -1.23, "ωB97M-V_levels_eV": {"highest filled": -8.536, "lowest empty": 1.24}, "ωB97M-V_dipole_D": 9.44, "ωB97M-V_SMD_solvation_energy_kJ_per_mol": -3119.6, "B3LYP-D4_zero_point_energy_kJ_per_mol": 216.3, "symmetry_number": 1, "searched": {"relaxations by the learned potential": 264, "constitutions ranked by DFT": 2, "forms that DFT began to relax": 5}, "its_clusters_with_outer_waters": [{"hydrogen_bonds_given_to_the_outer_waters": 0, "hydrogen_bonds_taken_from_them": 15, "ωB97M-V_charge_on_them_e": -1.2, "ωB97M-V_chemical_potential_less_that_with_no_outer_waters_kJ_per_mol": -110.8}, {"hydrogen_bonds_given_to_the_outer_waters": 0, "hydrogen_bonds_taken_from_them": 14, "ωB97M-V_charge_on_them_e": -1.15, "ωB97M-V_chemical_potential_less_that_with_no_outer_waters_kJ_per_mol": -105.7}, {"hydrogen_bonds_given_to_the_outer_waters": 0, "hydrogen_bonds_taken_from_them": 15, "ωB97M-V_charge_on_them_e": -1.21, "ωB97M-V_chemical_potential_less_that_with_no_outer_waters_kJ_per_mol": -111.9}]}, {"species": "[Ce(C₂H₄O₇P₂)(H₂O)₄]⁻", "spin": "doublet", "spins_tried": ["doublet"], "ωB97M-V_⟨S²⟩": 0.751, "coordination_number": 7, "shape": "irregular, and nearest to pentagonal bipyramidal", "bonds_to_the_centre": [{"donor": "phosphoryl O of C₂H₄O₇P₂", "B3LYP-D4_lengths_Å": [2.345, 2.402, 2.566], "ωB97M-V_bond_orders": [0.58, 0.52, 0.35]}, {"donor": "H₂O", "B3LYP-D4_lengths_Å": [2.6, 2.604, 2.607, 2.643], "ωB97M-V_bond_orders": [0.3, 0.28, 0.28, 0.26]}], "ωB97M-V_charges_e": {"Ce": 1.49, "C₂H₄O₇P₂": -2.97, "H₂O, on average": 0.12}, "ωB97M-V_spin_on_the_centre": 1.01, "the_ligands'_movable_protons_are_on": {"alcohol O": 1}, "most_positive_proton": {"on": "O", "ωB97M-V_charge_e": 0.429, "B3LYP-D4_bond_length_Å": 0.971}, "ωB97M-V_levels_eV": {"highest filled": -8.583, "lowest empty": 0.448}, "ωB97M-V_dipole_D": 32.48, "ωB97M-V_SMD_solvation_energy_kJ_per_mol": -682.3, "B3LYP-D4_zero_point_energy_kJ_per_mol": 472.1, "symmetry_number": 0.5, "searched": {"relaxations by the learned potential": 1176, "constitutions ranked by DFT": 144, "forms that DFT began to relax": 33}, "other_forms": [{"form": "[Ce(C₂H₅O₇P₂)(OH)(H₂O)₅]⁻", "spin": "doublet", "shape": "square antiprismatic", "donors": {"phosphoryl O of C₂H₅O₇P₂": 2, "H₂O": 5, "OH": 1}, "the_ligands'_movable_protons_are_on": {"alcohol O": 1, "phosphoryl O": 1}, "free_energy_above_it_with_no_outer_waters_kJ_per_mol": {"ωB97M-V": 25.0, "PBE0-D3(BJ)": 21.7, "r²SCAN-D4": 16.0, "LC-ωPBE-D3(BJ)": 30.8}}, {"form": "[Ce(C₂H₅O₇P₂)(OH)(H₂O)₃]⁻", "spin": "doublet", "shape": "octahedral", "donors": {"phosphoryl O of C₂H₅O₇P₂": 2, "OH": 1, "H₂O": 3}, "the_ligands'_movable_protons_are_on": {"phosphoryl O": 1, "alcohol O": 1}, "free_energy_above_it_with_no_outer_waters_kJ_per_mol": {"ωB97M-V": 11.8, "PBE0-D3(BJ)": 4.9, "r²SCAN-D4": 9.1, "LC-ωPBE-D3(BJ)": 8.3}}, {"form": "[Ce(C₂H₅O₇P₂)(OH)(H₂O)₄]⁻", "spin": "doublet", "shape": "capped octahedral", "donors": {"phosphoryl O of C₂H₅O₇P₂": 2, "OH": 1, "H₂O": 4}, "the_ligands'_movable_protons_are_on": {"phosphoryl O": 1, "alcohol O": 1}, "free_energy_above_it_with_no_outer_waters_kJ_per_mol": {"ωB97M-V": 27.8, "PBE0-D3(BJ)": 21.6, "r²SCAN-D4": 20.0, "LC-ωPBE-D3(BJ)": 31.0}}], "B3LYP-D4_harmonic_wavenumbers_cm⁻¹": "29 39 49 58 68 71 80 88 92 119 126 145 164 180 187 196 207 217 224 232 234 243 246 258 268 276 282 295 303 306 340 351 360 366 379 387 395 464 481 502 521 537 551 574 618 640 783 902 916 925 955 982 1009 1068 1084 1103 1128 1145 1306 1373 1436 1443 1563 1565 1573 1610 3018 3030 3110 3132 3574 3656 3752 3757 3808 3812 3830 3835", "B3LYP-D4_atoms_Å": "Ce 0.000 0.000 0.000; O -1.804 -0.842 -1.240; P -2.920 -1.804 -0.742; O -3.791 -2.306 -1.882; O -3.676 -1.145 0.413; C -2.062 -3.346 -0.115; C -2.961 -4.085 0.883; O -1.817 -4.193 -1.263; P -0.407 -2.981 0.643; O 0.522 -2.466 -0.481; O 0.091 -4.200 1.375; O -0.650 -1.729 1.536; H -2.532 -5.071 1.114; H -3.967 -4.236 0.460; H -3.065 -3.523 1.822; O 1.024 0.251 -2.382; O -2.171 0.944 1.075; O 0.782 1.509 1.977; O 2.502 -0.774 0.356; H -2.549 -4.021 -1.884; H 1.880 -0.195 -2.490; H 0.457 -0.119 -3.078; H -2.821 0.194 0.904; H -2.119 1.035 2.039; H 0.095 1.760 2.614; H 1.507 1.149 2.514; H 3.155 -0.438 -0.277; H 2.242 -1.660 0.027", "forms_compared_with_outer_waters": {"about": "Each is from its own search, and as DFT left it. Their free energies are by ωB97M-V and B3LYP-D4's vibrations, since the learned potential's were in doubt here.", "forms": [{"form": "[Ce(C₂H₄O₇P₂)(H₂O)₄]⁻", "spin": "doublet", "shape": "capped trigonal prismatic", "donors": {"phosphoryl O of C₂H₄O₇P₂": 3, "H₂O": 4}, "the_ligands'_movable_protons_are_on": {"alcohol O": 1}, "free_energy_kJ_per_mol": 0}, {"form": "[Ce(C₂H₅O₇P₂)(OH)(H₂O)₄]⁻", "spin": "doublet", "shape": "capped trigonal prismatic", "donors": {"phosphoryl O of C₂H₅O₇P₂": 2, "H₂O": 4, "OH": 1}, "the_ligands'_movable_protons_are_on": {"alcohol O": 1, "phosphoryl O": 1}, "free_energy_kJ_per_mol": 19}, {"form": "[Ce(C₂H₅O₇P₂)(OH)(H₂O)₃]⁻", "spin": "doublet", "shape": "octahedral", "donors": {"phosphoryl O of C₂H₅O₇P₂": 2, "OH": 1, "H₂O": 3}, "the_ligands'_movable_protons_are_on": {"phosphoryl O": 1, "alcohol O": 1}, "free_energy_kJ_per_mol": 53}]}, "its_clusters_with_outer_waters": [{"hydrogen_bonds_given_to_the_outer_waters": 7, "hydrogen_bonds_taken_from_them": 10, "ωB97M-V_charge_on_them_e": -0.3, "B3LYP-D4_bonds_to_the_centre_Å": {"phosphoryl O of C₂H₄O₇P₂": [2.415, 2.445, 2.576], "H₂O": [2.552, 2.568, 2.598, 2.624]}, "ωB97M-V_chemical_potential_less_that_with_no_outer_waters_kJ_per_mol": -71.8}], "the_first_cluster's_B3LYP-D4_atoms_Å": "Ce 0.000 0.000 0.000; O -2.049 -0.714 -1.127; P -3.176 -1.623 -0.573; O -4.193 -2.000 -1.636; O -3.782 -0.972 0.676; C -2.393 -3.252 -0.091; C -3.225 -3.973 0.972; O -2.311 -4.053 -1.288; P -0.664 -2.984 0.484; O 0.158 -2.473 -0.705; O -0.114 -4.244 1.136; O -0.735 -1.780 1.458; H -2.849 -4.998 1.101; H -4.282 -4.025 0.668; H -3.169 -3.460 1.941; O 1.137 0.139 -2.281; O -2.046 1.072 1.190; O 0.799 1.582 1.858; O 2.395 -0.865 0.634; H -3.094 -3.831 -1.824; H 1.947 -0.423 -2.257; H 0.508 -0.319 -2.889; H -2.749 0.381 1.091; H -1.859 1.134 2.153; H 0.270 1.435 2.674; H 1.749 1.487 2.105; H 2.834 -1.114 -0.215; H 2.358 -1.702 1.167; O 1.672 -5.856 -0.195; H 2.403 -5.976 0.429; H 1.016 -5.297 0.291; O 1.905 -3.835 -2.151; H 2.038 -4.612 -1.566; H 1.189 -3.338 -1.669; O -1.072 1.029 3.805; H -1.276 0.077 4.001; H -1.363 1.539 4.576; O -1.661 -1.625 3.937; H -2.639 -1.594 3.810; H -1.314 -1.706 3.007; O 3.462 1.025 2.270; H 3.254 0.309 1.621; H 4.069 1.623 1.808; O 3.289 -1.547 -1.862; H 4.182 -1.518 -2.233; H 2.942 -2.468 -2.012; O -0.939 -1.188 -3.539; H -0.642 -2.110 -3.568; H -1.378 -1.092 -2.650; O -4.343 -1.460 3.258; H -4.161 -1.321 2.292; H -4.748 -0.632 3.556; O -0.777 -4.392 3.864; H -1.121 -3.490 4.026; H -0.549 -4.383 2.907; O -3.731 -1.474 -4.270; H -3.936 -1.658 -3.318; H -2.764 -1.338 -4.255; O 2.327 -3.198 2.078; H 1.487 -3.646 1.825; H 2.233 -3.014 3.025; O -5.677 0.975 0.504; H -5.184 1.792 0.668; H -4.989 0.264 0.530"}], "run_times": ["a search by a learned potential (OrbMol-v2, with a cheap continuum), with single points by B3LYP-D4 in C-PCM water in PySCF, 2 runs (3 to 31 atoms): 18 to 640 s each on 8 vCPUs (AMD EPYC).", "relaxation of the likeliest forms by B3LYP-D4 in C-PCM water, in PySCF, 4 runs (28 to 31 atoms): 551 to 1,949 s each on 16 vCPUs (AMD EPYC, Intel Xeon).", "a search by a learned potential (OrbMol-v2, with a cheap continuum), with single points and forces by B3LYP-D4 in C-PCM water in PySCF (31 atoms): 680 s on 8 vCPUs (AMD EPYC).", "a search by a learned potential (OrbMol-v2, with a cheap continuum and a closed-shell stand-in for the centre), with single points by B3LYP-D4 in C-PCM water in PySCF (28 atoms): 506 s on 8 vCPUs (AMD EPYC).", "a search by a learned potential (OrbMol-v2, with a cheap continuum and a closed-shell stand-in for the centre), with single points and forces by B3LYP-D4 in C-PCM water in PySCF (28 atoms): 740 s on 8 vCPUs (AMD EPYC).", "relaxation of the likeliest forms by B3LYP-D4 in C-PCM water, in PySCF, 2 runs (15 to 19 atoms): 344 to 372 s each on 8 vCPUs (AMD EPYC).", "relaxation of the likeliest forms by B3LYP-D4 in C-PCM water, in PySCF (3 atoms): 17 s on 4 vCPUs (AMD EPYC).", "vibrations by B3LYP-D4 in C-PCM water, in PySCF (3 atoms): 5 s on 4 vCPUs (AMD EPYC).", "def2-TZVPD single points in PySCF, in four functionals in SMD water, and in ωB97M-V also in C-PCM and a vacuum, 6 runs (3 to 25 atoms): 11 to 1,155 s each on 4 vCPUs (AMD EPYC, Intel Xeon).", "def2-TZVPD single points in PySCF, in four functionals in SMD water, and in ωB97M-V also in C-PCM and a vacuum, 13 runs (22 to 28 atoms): 748 to 2,327 s each on 8 vCPUs (AMD EPYC, Intel Xeon).", "vibrations by B3LYP-D4 in C-PCM water, in PySCF, 10 runs (28 to 34 atoms): 952 to 1,986 s each on 32 vCPUs (AMD EPYC, Intel Xeon).", "vibrations by B3LYP-D4 in C-PCM water, in PySCF, 3 runs (15 to 25 atoms): 218 to 1,107 s each on 16 vCPUs (AMD EPYC).", "a search of outer waters by a learned potential (OrbMol-v2, with a cheap continuum), 11 runs (51 to 73 atoms): 739 to 2,163 s each on 32 vCPUs (AMD EPYC, Intel Xeon).", "relaxation with outer waters by B3LYP-D4 in C-PCM water, in PySCF, 14 runs (61 to 70 atoms): 1,302 to 6,076 s each on 32 vCPUs (AMD EPYC, Intel Xeon).", "a search of outer waters by a learned potential (OrbMol-v2, with a cheap continuum), with a closed-shell stand-in for the centre, 8 runs (61 to 73 atoms): 1,119 to 2,475 s each on 32 vCPUs (AMD EPYC, Intel Xeon).", "def2-TZVPD single points in PySCF, in three functionals in SMD water, 7 runs (51 to 64 atoms): 578 to 1,954 s each on 32 vCPUs (AMD EPYC, Intel Xeon).", "vibrations with outer waters by B3LYP-D4 in C-PCM water, in PySCF, 45 runs (51 to 73 atoms): 1,850 to 8,322 s each on 32 vCPUs (AMD EPYC, Intel Xeon).", "a search by a learned potential (OrbMol-v2, with a cheap continuum), with single points by B3LYP-D4 in C-PCM water in PySCF, 2 runs (15 to 37 atoms): 89 to 2,310 s each on 16 vCPUs (AMD EPYC, Intel Xeon).", "relaxation with outer waters by B3LYP-D4 in C-PCM water, in PySCF, 3 runs (51 atoms): 835 to 1,481 s each on 16 vCPUs (AMD EPYC).", "relaxation of the likeliest forms by B3LYP-D4 in C-PCM water, in PySCF, 6 runs (28 to 37 atoms): 1,498 to 6,470 s each on 32 vCPUs (AMD EPYC, Intel Xeon).", "a search by a learned potential (OrbMol-v2, with a cheap continuum), with single points and forces by B3LYP-D4 in C-PCM water in PySCF, 2 runs (37 to 40 atoms): 3,942 to 4,023 s each on 16 vCPUs (AMD EPYC).", "a search by a learned potential (OrbMol-v2, with a cheap continuum and a closed-shell stand-in for the centre), with single points by B3LYP-D4 in C-PCM water in PySCF (40 atoms): 3,641 s on 16 vCPUs (Intel Xeon).", "a search by a learned potential (OrbMol-v2, with a cheap continuum and a closed-shell stand-in for the centre), with single points and forces by B3LYP-D4 in C-PCM water in PySCF, 2 runs (37 to 40 atoms): 4,042 to 4,230 s each on 16 vCPUs (AMD EPYC, Intel Xeon).", "def2-TZVPD single points in PySCF, in four functionals in SMD water, and in ωB97M-V also in C-PCM and a vacuum, 6 runs (31 to 34 atoms): 1,220 to 1,924 s each on 16 vCPUs (AMD EPYC, Intel Xeon).", "a search for forms with more bound waters by a learned potential (OrbMol-v2, with a cheap continuum), with single points by B3LYP-D4 in C-PCM water in PySCF (37 atoms): 489 s on 16 vCPUs (AMD EPYC).", "def2-TZVPD single points in PySCF, in three functionals in SMD water, 4 runs (64 to 73 atoms): 1,760 to 2,313 s each on 60 vCPUs (AMD EPYC, Intel Xeon).", "relaxation with outer waters in PySCF, with no result as it ran out of memory, 2 runs: 409 to 585 s each on 32 vCPUs (AMD EPYC).", "relaxation with outer waters by B3LYP-D4 in C-PCM water, in PySCF, 2 runs (73 atoms): 3,482 to 4,577 s each on 60 vCPUs (AMD EPYC, Intel Xeon).", "vibrations with outer waters in PySCF, with no result as it ran out of memory, 10 runs: 554 to 1,463 s each on 32 vCPUs (AMD EPYC, Intel Xeon).", "vibrations with outer waters by B3LYP-D4 in C-PCM water, in PySCF, 10 runs (70 atoms): 2,345 to 5,167 s each on 60 vCPUs (AMD EPYC, Intel Xeon)."]}